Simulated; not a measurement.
{"formula": "CaHf(BO3)2", "space_group": "R-3", "property": "effective masses", "method": {"name": "r²SCAN without spin–orbit coupling or phonons, as the bare bands' conductivity masses, averaged over each edge's carriers at 300 K", "program": "The DFT code and BoltzTraP2 26.3.1", "known_error": "In our tests against HSE06 with spin–orbit coupling, r²SCAN's mean masses were 8% off for the electrons of 12 semiconductors and 13% off for the holes of nine, which were mostly too light."}, "notes": ["A carrier's mass is the harmonic mean over directions.", "The distance to the next band is the least at one k-point, among the states within 0.1 eV of the edge.", "Coordinates of k are in the reciprocal axes of the conventional cell.", "The remaining notes are on the crystal's structure and ground state.", "The gap in r²SCAN is typically 20 to 30% too narrow, by our tests."], "structure": {"cell": {"a": 4.924, "c": 16.055}, "sites": [["Ca", "3a", 0, 0, 0], ["Hf", "3b", 0, 0, 0.5], ["B", "6c", 0, 0, 0.243], ["O", "18f", 0.0381, 0.4064, 0.9102]], "relaxed_in": "r²SCAN", "starting_structure": "a calculated one, made by putting other elements into a structure from the Materials Project or the Crystallography Open Database and relaxing it with the learned potential PET-OMat"}, "values": {"electron_mass_mₑ": 1.7, "electron_masses_by_direction_mₑ": {"in the ab plane": 1.5, "along c": 2.5}, "electron_density_of_states_mass_mₑ": 3.5, "effective_density_of_conduction_states_at_300_K_per_cm3": 1.6e+20, "conduction_bottom_at": "zone-boundary point k = (0, 0.5, 1)", "distance_to_the_next_conduction_band_eV": 0.48, "hole_mass_mₑ": 2.2, "hole_masses_by_direction_mₑ": {"in the ab plane": 1.7, "along c": 5.5}, "hole_density_of_states_mass_mₑ": 4.8, "effective_density_of_valence_states_at_300_K_per_cm3": 2.6e+20, "valence_top_at": "zone-boundary point k = (0, 0.5, 1)", "distance_to_the_next_valence_band_eV": 0.31}, "ground_state": {"method": "r²SCAN", "program": "dft", "energy_above_hull_meV_per_atom": 0, "magnetic_order": "none"}, "run_times": {"this_property": ["r²SCAN single point with band energies, 2 runs (10 atoms, 98 k-points): 9 s (bands at 114 k-points) and 16 s (bands at 182 k-points) on 4 vCPUs (AMD EPYC).", "r²SCAN single point with band energies, 3 runs (10 atoms, 98 k-points): from 7 s (bands at 276 k-points) to 8 s (bands at 320 k-points) on 16 vCPUs (AMD EPYC), summing to 23 s.", "BoltzTraP2, band interpolation and Boltzmann transport (10 atoms, 5 bands, 548 irreducible k-points): 9 s on 4 vCPUs (AMD EPYC).", "Together these used 8.4 vCPU-minutes."]}}